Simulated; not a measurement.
{"fragment": "Ti(cyclo[CCHCHCHCHCH])", "formula": "TiC6H5", "face": "TiN(100)", "about": "Part of a network of reactions for the thermal atomic layer deposition of TiN on itself. The slab was cut from the crystal at rev-vdW-DF2's lattice (a = 4.230 Å), and is 6.4 Å thick, with its lowest 50% of atoms held and N and Ti outermost. In rev-vdW-DF2 it had the lowest surface energy of 6 endings with the film's own formula, of 6 low-index faces that aren't polar, each in its smallest cell. In rev-vdW-DF2's tests of this slab with Cl, CO and an adatom, a finer k-mesh than the energies' moved an energy of adsorption by up to 0.03 eV (1.4%), a wider cell (where the site was the same) by 0.010 eV (0.5%), and more held layers by 0.12 eV (6.2%), where the percentages are of those energies' mean size. Its low work function can bring the program's warning of density in the vacuum, but 7.5 Å more vacuum moved the energies of NH₃, NH₂ and Br by under 0.001 eV (0.1% of their binding). Vibrations are taken on a rigid slab, so by the reduced mass the stretch of a bond to one of its N, other than H's, can be a quarter or more too low.", "method": "Plane-wave PAW DFT. rev-vdW-DF2 made the structures and vibrations, from starts that learned potentials proposed, and r²SCAN+rVV10, optB88-vdW and RPBE are single points on those structures. optB88-vdW is close kin to rev-vdW-DF2, so their agreement shows little, and RPBE has no dispersion, so it binds large fragments too weakly. A star marks what is adsorbed. Each fragment is alone in its cell on a clean face, where a film that grows is crowded and rough. Energies are electronic, with no zero-point energy unless they say so. The slab is Ti48N48, with its lowest 48 atoms held, in a cell of 1.07 nm² by 25 Å, with a dipole correction. Its k-mesh is 2×2 shifted for structures and 3×3 for energies, which are extrapolated from a Gaussian smearing of 0.2 eV. Each energy had a search for lower electronic states. rev-vdW-DF2's also tested for a magnet, and the other methods have spin only where it found one. Free molecules and solids were relaxed in rev-vdW-DF2 too, in cells and meshes of their own, and each method has one cutoff for them and the slab. Atoms count as bonded within 1.22 times the sum of their covalent radii plus 0.1 Å, and hollows of different stacking aren't told apart. Wavenumbers are with the slab held still, so by the reduced mass the stretch of a bond to one of its atoms is too low, by up to about half where that atom is much the lighter.", "search": "The learned potential PET-MAD relaxed 112 starts, which were made by docking it at random sites. It then tried 96 changes to the lowest. Another learned potential relaxed 144 more starts. DFT relaxed 2 of the proposed structures.", "known_errors": ["Against 9 binding energies of H, O and small molecules on Ru, Rh and Ir, derived from measurements, the mean absolute error was 0.33 eV (29% of the mean size) in rev-vdW-DF2, 0.49 (43%) in r²SCAN+rVV10, 0.33 (29%) in optB88-vdW and 0.29 (25%) in RPBE. In rev-vdW-DF2, all of them were too strong. RPBE's error is mostly that of NH₃ and two alkanes, which it binds too weakly or not at all. In rev-vdW-DF2, 7 differences between them of over 0.2 eV (0.61 on average) were 25% off, and 100% had the right sign. So rev-vdW-DF2 missed our pass mark (0.2 eV and 25%, with differences under 50% off and 85% right in sign). Trends between faces are barely tested. No measured case had a halogen, a precursor or a large ligand, or was on Mo or a compound.", "In all 26 whole reactions that were checked against tabulated enthalpies (of metal halides, carbonyls and RuO₄), all four methods put the way from the gaseous precursor to the film too far uphill, by a mean 1.6 to 1.9 eV a molecule (47% to 57% of the mean size). Their spread doesn't show this error, and how it's shared among the steps is unknown.", "A random 75 early fragments were searched again, about three times as hard and from another seed. In rev-vdW-DF2 that found a state over 0.1 eV lower (3% of a mean formation energy) in 6 of them, by at most 0.8 eV. The larger ones among them had had about 50 to 65 starts on PET-MAD, where later ones have 112."], "formation_energy_eV": {"reaction": "Ti(solid) + 6 CH4(g) → Ti(cyclo[CCHCHCHCHCH])* + 9.5 H2(g)", "rev-vdW-DF2": 6.97, "r²SCAN+rVV10": 7.73, "optB88-vdW": 6.8, "RPBE": 8.72, "range": "1.92 eV, 25% of their mean size (0.93 eV without RPBE)", "signs": "agree"}, "in_rev-vdW-DF2": {"bonded": "Ti to 1 N and 4 Ti; C to 1 Ti", "bonds_to_the_slab_Å": {"Ti1–N(s)": [1.97], "Ti1–Ti(s)": [2.92, 2.96, 2.97, 3.0], "C2–Ti(s)": [2.18]}, "own_bonds_Å": {"Ti1–C2": 2.07, "Ti1–C3": 2.26, "C2–C3": 1.46, "Ti1–C5": 2.37, "C3–C5": 1.41, "Ti1–C7": 2.35, "C5–C7": 1.43, "Ti1–C9": 2.37, "C7–C9": 1.43, "Ti1–C11": 2.27, "C2–C11": 1.46, "C9–C11": 1.41}, "bader_charge_e": 0.03, "bader_charges_e": {"Ti1": 1.19, "C2": -0.53, "C3": -0.16, "C5": -0.12, "C7": -0.19, "C9": -0.13, "C11": -0.16}, "work_function_eV": {"clean": 3.17, "with_it": 3.39}, "d_band_centre_of_the_bonded_atoms_when_clean_eV": 0.79, "largest_move_of_a_slab_atom_Å": 0.24, "wavenumbers_cm-1": "54 67 74 122 155 193 298 333 345 379 464 577 605 636 721 780 782 859 895 924 967 975 1013 1095 1122 1190 1284 1353 1370 1409 1447 3059 3060 3072 3073 3114", "poses_and_their_eV_above_it_on_the_structures_mesh": [["Ti to 1 N and 4 Ti; C to 1 Ti", 0.0], ["Ti to 2 N and 2 Ti; C to 1 Ti", 0.31]], "structure_Å": "Ti1 0.00 0.00 1.93; C2 -2.01 -0.40 2.25; C3 -1.35 -1.53 2.90; H4 -1.60 -2.55 2.59; C5 -0.35 -1.33 3.86; H6 0.21 -2.18 4.25; C7 -0.01 -0.01 4.28; H8 0.81 0.15 4.98; C9 -0.83 1.08 3.87; H10 -0.62 2.08 4.26; C11 -1.83 0.90 2.91; H12 -2.44 1.75 2.60; Ti(s) 2.02 0.43 -0.13; Ti(s) -2.27 -0.44 0.08; Ti(s) 0.26 -2.15 -0.10; Ti(s) -0.60 2.13 -0.10; N(s) -0.12 0.00 -0.04"}, "run_times": ["a search for a fragment's poses with the learned potential PET-MAD (108 atoms): 710 s on 16 vCPUs (Intel Xeon).", "relaxations with a learned potential, and not DFT (108 atoms): 29 s on one shared H100.", "rev-vdW-DF2 relaxation of a slab, 3 runs (96 to 108 atoms): 72 to 1,474 s each on 16 vCPUs (Intel Xeon).", "rev-vdW-DF2 single point on a slab, with a search for lower electronic states, 3 runs (96 to 108 atoms): 53 to 512 s each on 16 vCPUs (AMD EPYC, Intel Xeon).", "r²SCAN+rVV10 single point on a slab, with a search for lower electronic states, 2 runs (96 to 108 atoms): 141 to 258 s each on 16 vCPUs (AMD EPYC, Intel Xeon).", "optB88-vdW single point on a slab, with a search for lower electronic states, 2 runs (96 to 108 atoms): 53 to 175 s each on 16 vCPUs (AMD EPYC, Intel Xeon).", "RPBE single point on a slab, with a search for lower electronic states, 2 runs (96 to 108 atoms): 92 to 125 s each on 16 vCPUs (AMD EPYC, Intel Xeon).", "rev-vdW-DF2 force constants of an adsorbate by finite differences in the DFT code, 2 runs (108 atoms): 727 to 747 s each on 16 vCPUs (AMD EPYC, Intel Xeon)."]}